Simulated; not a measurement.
{"material": "amorphous SiO₂/largely crystalline HfO₂ with an oxide layer of 75% P and 25% Sr", "family": "dipole layers between amorphous silica and largely crystalline hafnia", "design": {"dopant": "Sr", "codopant": "P", "share": 75}, "added_cations_1e14_per_cm2": {"P": 5.44, "Sr": 1.81}, "method": "Learned potentials made this structure. NEP89 quenched the two films, and PET-MAD relaxed them, and then, with every mass set to 25 u, melted the middle of the stack at 5000 K, held it at 3200 K for 4.5 ps, cooled it to 1400 K in 9 ps and then to 100 K, and relaxed it. r²SCAN at 500 eV (PAW, Γ point, dipole correction) then relaxed it for up to 12 steps, towards 0.12 eV/Å. Atoms tagged 0 stayed where the potentials put them, and those tagged 2 moved as one body. The undoped stacks' and crystalline oxides' values were calculated beforehand in the DFT code, with the same PAW files. A threshold shift is the vacuum step of a blank, which is the same stack with a layer of HfO₂, less this stack's. In trials with P alone, no chain of bonds joined the silica to the hafnia in 3 of 16 cells. The shift of such a cell is that of two separate faces with the oxide between them, and not of a bonded gate stack.", "check_against_measurements": "This method missed its check: for six elements, differences between mean shifts were 0.32 V off, where 0.25 was allowed and predicting no change gives 0.44. That supports a large change's direction, and not its size. The other quantities are unchecked. No measured shift was compared for P. Measured with Sr alone, in other stacks: the most negative of five caps of unknown dose (Kirsch et al., Applied Physics Letters, 2008), whose shifts were 0.25 to 0.6 V in size (Sivasubramani et al., VLSI Symposium 2007).", "limits": "There is no silicon channel, gate metal or fixed charge, and the layer was put at the interface by hand. The potentials have no explicit long-range electrostatics. PET-MAD's energies favour large dipoles more than r²SCAN's do, so it probably exaggerates differences between layers. The slab's free faces can set its gap. The melt's height is fixed by an assumed volume for each oxide, which the added thickness mostly repeats.", "note": "This is one small glass. Its step scatters from glass to glass by 0.6 to 1.2 V, depending on the layer, so only the mean of many is a prediction. A state's shares are as the DFT code divides it among the atoms, and another division would give other shares.", "zero_of_the_shifts": "The blank only adds HfO₂ to HfO₂, which should shift nothing, yet its vacuum step lies 0.26 ± 0.05 V from that of the stack with no layer, for an unknown cause. So the zero of these shifts is unsure by about that much, and those from the blank were mostly more negative than the measured ones.", "threshold_shift_of_all_cells_V": {"mean": -0.526, "standard_error": 0.096, "cells": 126, "mean_from_the_stack_with_no_layer": -0.262}, "r2SCAN": {"vacuum_step_hafnia_less_silica_eV": -2.055, "slab_gap_eV": 3.291, "highest_filled_state_shares": {"Si": 0.04, "O": 0.95, "Hf": 0.0, "P": 0.0, "Sr": 0.01}, "lowest_empty_state_shares": {"Si": 0.0, "O": 0.4, "Hf": 0.6, "P": 0.0, "Sr": 0.0}, "threshold_shift_V": 0.683, "largest_force_left_eV_per_angstrom": 0.114, "dopants": {"P": {"effective_coordination_number": 3.87, "oxygen_bond_angstrom": 1.534, "share_of_its_oxygens_on_Si": 0.29, "share_of_its_oxygens_on_Hf": 0.5}, "Sr": {"effective_coordination_number": 5.34, "oxygen_bond_angstrom": 2.525, "share_of_its_oxygens_on_Si": 0.18, "share_of_its_oxygens_on_Hf": 0.55}}, "Si_O_Si_bridges": 43, "oxygens_on_one_Si": 10, "O_O_bonds": 0}, "structure_from_the_learned_potentials": {"cell_angstrom": [10.5, 10.5, 30.0], "elements": "Si Si Si O Si O Si O O O O Si Si Si Si O O Si O Si Si O O Si O Si O O Si O O Si O Si O Si Si O Si Si Si O O O O O O O O Si O O O O Si O O O O O O O O O O O O O O O O O O Hf Hf O O O O O O O O O Hf O O O O O O O O Hf O O O Hf O Hf O O Hf O Hf Hf Hf O O O Hf O O Hf Hf O O Hf O O Hf Hf O O O Hf Hf O O Hf Hf O Hf O O O O Hf Hf O O Hf O O P Sr Sr P O O P O O O O O O P O O O O P O P O O O O", "tags": "1011110001110111010111011010011010000100011100000101010010010000010101112111121121112221222121112212112211222222221122221121211112112121121212211111111111111111111111111", "positions_angstrom": [[2.805, 0.731, 13.983], [4.583, 10.281, 6.207], [4.535, 6.214, 10.566], [0.744, 1.244, 10.734], [10.23, 9.007, 13.478], [8.379, 3.975, 10.152], [7.96, 3.932, 8.593], [3.571, 0.845, 5.449], [2.392, 4.998, 7.711], [3.072, 4.462, 15.958], [5.774, 6.856, 9.74], [8.277, 7.17, 12.014], [2.43, 1.911, 5.966], [5.27, 2.584, 13.495], [4.509, 3.07, 10.584], [3.09, 0.529, 9.874], [4.439, 0.126, 7.81], [2.314, 1.297, 11.06], [9.932, 1.533, 7.465], [8.871, 4.316, 11.67], [10.234, 10.493, 10.608], [4.119, 1.643, 14.178], [4.771, 2.489, 8.988], [10.461, 0.981, 15.211], [4.822, 4.631, 10.623], [3.667, 1.329, 8.612], [3.154, 6.454, 9.798], [2.744, 3.464, 5.538], [8.448, 7.494, 6.764], [9.266, 7.698, 13.254], [1.443, 5.296, 17.618], [3.612, 7.319, 6.494], [4.576, 6.888, 12.032], [7.721, 10.218, 6.025], [0.664, 5.128, 5.845], [2.115, 6.365, 8.543], [6.062, 6.389, 8.233], [6.741, 2.116, 14.143], [2.249, 4.91, 6.086], [8.604, 1.15, 8.319], [9.87, 1.815, 5.862], [2.925, 2.805, 10.966], [0.276, 9.218, 9.751], [9.036, 7.474, 10.625], [9.361, 3.34, 5.524], [0.924, 1.578, 5.397], [7.606, 2.42, 8.134], [9.434, 7.773, 8.042], [8.337, 8.736, 5.723], [10.132, 7.748, 9.463], [4.711, 6.505, 7.372], [5.314, 2.404, 11.852], [7.852, 10.403, 7.638], [10.079, 9.878, 12.12], [9.651, 4.77, 6.268], [9.295, 4.494, 7.84], [0.71, 6.557, 9.314], [6.132, 10.405, 5.68], [3.072, 6.178, 5.438], [7.936, 5.611, 12.148], [4.128, 8.732, 5.908], [7.008, 7.414, 7.458], [8.808, 6.131, 5.933], [6.715, 4.896, 8.222], [2.352, 7.602, 7.504], [10.016, 9.992, 14.705], [8.712, 0.802, 5.282], [1.404, 1.346, 14.514], [2.51, 1.845, 7.593], [8.958, 0.666, 9.84], [4.912, 9.17, 13.09], [10.322, 4.653, 12.152], [8.487, 1.756, 24.645], [3.111, 6.866, 20.456], [8.366, 10.436, 20.634], [5.628, 5.276, 16.822], [1.414, 7.45, 19.343], [8.457, 3.506, 22.69], [9.85, 7.67, 16.649], [7.021, 0.376, 18.694], [0.803, 8.742, 24.718], [7.052, 8.915, 20.595], [8.067, 0.356, 16.402], [1.472, 10.304, 19.097], [4.612, 5.244, 23.174], [8.491, 8.748, 24.654], [8.454, 10.495, 22.698], [6.957, 3.582, 19.292], [5.732, 3.497, 22.878], [3.242, 1.748, 24.656], [8.46, 7.006, 22.689], [4.375, 1.787, 21.109], [0.487, 7.0, 22.889], [3.082, 3.572, 20.612], [4.4, 3.434, 19.08], [9.359, 5.314, 20.908], [3.243, 8.739, 24.645], [7.201, 6.997, 24.271], [4.421, 0.343, 19.032], [9.867, 5.252, 23.176], [8.943, 1.846, 18.413], [4.209, 6.687, 18.855], [7.196, 3.501, 24.271], [3.208, 6.977, 22.696], [8.196, 7.263, 20.693], [3.065, 0.155, 20.425], [9.867, 8.747, 23.187], [3.202, 0.001, 22.7], [3.203, 3.488, 22.691], [3.241, 5.235, 24.651], [9.868, 1.749, 23.183], [0.801, 1.75, 24.713], [0.798, 5.25, 24.708], [7.199, 10.499, 24.279], [4.636, 5.564, 15.199], [6.884, 7.98, 12.158], [0.48, 3.499, 22.892], [1.952, 10.495, 24.288], [6.052, 8.745, 24.702], [0.481, 10.497, 22.905], [8.613, 3.259, 20.451], [5.566, 5.138, 18.775], [6.046, 5.248, 24.7], [10.341, 3.574, 19.314], [8.488, 5.256, 24.641], [0.226, 5.542, 19.202], [0.615, 1.773, 18.623], [9.279, 1.925, 14.547], [2.002, 2.881, 17.659], [1.951, 6.991, 24.281], [0.527, 8.776, 18.134], [1.942, 1.953, 20.269], [4.611, 1.749, 23.18], [9.617, 8.834, 21.124], [6.049, 1.754, 24.703], [9.718, 1.601, 21.013], [9.078, 5.45, 17.589], [4.619, 8.743, 23.178], [5.726, 1.874, 19.561], [5.727, 10.498, 22.894], [9.415, 7.349, 18.97], [1.951, 3.495, 24.279], [5.733, 6.994, 22.88], [4.363, 5.238, 21.058], [8.133, 2.844, 14.038], [10.196, 5.5, 14.41], [5.626, 8.685, 18.587], [8.777, 6.938, 17.485], [8.178, 4.163, 14.717], [1.817, 5.146, 20.471], [5.502, 7.847, 12.933], [3.805, 8.758, 20.861], [1.732, 8.663, 16.51], [0.656, 3.806, 15.752], [2.601, 0.483, 12.409], [2.985, 9.788, 14.76], [6.801, 6.287, 19.804], [2.288, 8.451, 15.096], [3.168, 7.23, 15.064], [7.176, 1.649, 20.925], [5.749, 6.971, 14.179], [8.306, 2.967, 12.489], [8.331, 0.538, 17.822], [1.162, 8.228, 13.975], [1.784, 4.09, 16.693], [0.262, 0.885, 16.795], [5.008, 4.113, 13.919], [7.399, 7.47, 17.342], [9.246, 9.962, 18.6]]}, "structure_after_r2SCAN": {"cell_angstrom": [10.5, 10.5, 30.0], "elements": "Si Si Si O Si O Si O O O O Si Si Si Si O O Si O Si Si O O Si O Si O O Si O O Si O Si O Si Si O Si Si Si O O O O O O O O Si O O O O Si O O O O O O O O O O O O O O O O O O Hf Hf O O O O O O O O O Hf O O O O O O O O Hf O O O Hf O Hf O O Hf O Hf Hf Hf O O O Hf O O Hf Hf O O Hf O O Hf Hf O O O Hf Hf O O Hf Hf O Hf O O O O Hf Hf O O Hf O O P Sr Sr P O O P O O O O O O P O O O O P O P O O O O", "tags": "1011110001110111010111011010011010000100011100000101010010010000010101112111121121112221222121112212112211222222221122221121211112112121121212211111111111111111111111111", "positions_angstrom": [[2.658, 0.777, 13.937], [4.583, 10.281, 6.207], [4.519, 6.215, 10.547], [0.694, 1.265, 10.642], [10.036, 9.087, 13.401], [8.376, 4.022, 10.146], [7.96, 3.932, 8.593], [3.571, 0.845, 5.449], [2.392, 4.998, 7.711], [2.747, 4.582, 15.954], [5.769, 6.852, 9.741], [8.134, 7.236, 11.946], [2.43, 1.911, 5.966], [5.082, 2.604, 13.452], [4.446, 3.085, 10.55], [3.081, 0.539, 9.874], [4.439, 0.126, 7.81], [2.251, 1.338, 10.996], [9.932, 1.533, 7.465], [8.715, 4.403, 11.688], [10.188, 10.513, 10.556], [3.955, 1.682, 14.195], [4.771, 2.489, 8.988], [10.27, 1.087, 15.079], [4.803, 4.634, 10.637], [3.667, 1.329, 8.612], [3.144, 6.443, 9.787], [2.744, 3.464, 5.538], [8.448, 7.494, 6.764], [9.077, 7.778, 13.214], [0.789, 5.571, 17.127], [3.612, 7.319, 6.494], [4.47, 6.943, 11.984], [7.721, 10.218, 6.025], [0.664, 5.128, 5.845], [2.115, 6.365, 8.543], [6.062, 6.389, 8.233], [6.536, 2.132, 14.094], [2.249, 4.91, 6.086], [8.604, 1.15, 8.319], [9.87, 1.815, 5.862], [2.841, 2.853, 10.876], [0.257, 9.222, 9.749], [8.977, 7.494, 10.598], [9.361, 3.34, 5.524], [0.924, 1.578, 5.397], [7.606, 2.42, 8.134], [9.434, 7.773, 8.042], [8.337, 8.736, 5.723], [10.118, 7.748, 9.463], [4.711, 6.505, 7.372], [5.164, 2.367, 11.833], [7.852, 10.403, 7.638], [9.935, 9.951, 12.058], [9.651, 4.77, 6.268], [9.295, 4.494, 7.84], [0.709, 6.568, 9.327], [6.132, 10.405, 5.68], [3.072, 6.178, 5.438], [7.727, 5.692, 12.074], [4.128, 8.732, 5.908], [7.008, 7.414, 7.458], [8.808, 6.131, 5.933], [6.715, 4.896, 8.222], [2.352, 7.602, 7.504], [9.823, 10.091, 14.608], [8.712, 0.802, 5.282], [1.251, 1.368, 14.463], [2.51, 1.845, 7.593], [8.899, 0.671, 9.836], [4.774, 9.248, 13.021], [10.102, 4.762, 12.314], [7.816, 2.14, 24.23], [2.478, 7.246, 20.029], [7.671, 10.795, 20.225], [5.271, 5.554, 16.6], [0.79, 7.798, 18.944], [7.786, 3.891, 22.275], [9.326, 8.103, 16.28], [6.44, 0.794, 18.25], [0.131, 9.126, 24.303], [6.399, 9.276, 20.119], [7.584, 0.444, 16.024], [0.868, 10.596, 18.941], [3.94, 5.628, 22.76], [7.82, 9.132, 24.239], [7.783, 10.88, 22.283], [6.352, 3.966, 18.932], [5.06, 3.882, 22.463], [2.57, 2.133, 24.242], [7.789, 7.39, 22.274], [3.764, 2.172, 20.701], [-0.184, 7.385, 22.474], [2.409, 3.892, 20.137], [3.812, 3.772, 18.69], [8.736, 5.725, 20.507], [2.572, 9.124, 24.23], [6.53, 7.382, 23.856], [3.82, 0.7, 18.647], [9.196, 5.636, 22.761], [8.367, 2.246, 17.791], [3.596, 7.089, 18.443], [6.524, 3.886, 23.856], [2.537, 7.362, 22.282], [7.593, 7.65, 20.278], [2.492, 0.497, 20.084], [9.196, 9.131, 22.773], [2.53, 0.385, 22.285], [2.531, 3.873, 22.276], [2.57, 5.619, 24.236], [9.197, 2.134, 22.768], [0.129, 2.134, 24.298], [0.127, 5.634, 24.294], [6.528, 10.884, 23.864], [4.3, 5.664, 14.986], [6.752, 8.07, 12.098], [-0.192, 3.884, 22.477], [1.281, 10.88, 23.873], [5.381, 9.129, 24.287], [-0.191, 10.881, 22.49], [7.955, 3.688, 20.075], [4.927, 5.509, 18.513], [5.375, 5.633, 24.285], [9.66, 3.961, 18.954], [7.817, 5.64, 24.226], [-0.382, 5.917, 18.757], [-0.09, 2.051, 18.531], [9.091, 1.988, 14.397], [1.442, 3.255, 17.757], [1.28, 7.376, 23.866], [-0.027, 9.223, 17.741], [1.264, 2.25, 20.131], [3.939, 2.133, 22.766], [8.952, 9.225, 20.73], [5.377, 2.139, 24.289], [9.09, 1.962, 20.483], [8.516, 5.894, 17.102], [3.948, 9.128, 22.763], [5.109, 2.238, 19.148], [5.055, 10.883, 22.479], [8.813, 7.749, 18.57], [1.28, 3.88, 23.864], [5.062, 7.378, 22.465], [3.717, 5.589, 20.62], [7.902, 2.888, 13.974], [9.771, 5.624, 14.589], [5.007, 9.083, 18.047], [8.214, 7.39, 17.077], [7.896, 4.16, 14.731], [1.199, 5.501, 20.004], [5.372, 7.928, 12.87], [3.229, 9.11, 20.514], [1.39, 8.793, 16.338], [0.413, 3.708, 15.522], [2.484, 0.548, 12.368], [2.861, 9.836, 14.718], [6.203, 6.654, 19.431], [2.049, 8.546, 14.984], [2.906, 7.312, 14.986], [6.541, 2.027, 20.535], [5.575, 7.052, 14.125], [8.049, 3.067, 12.439], [7.767, 0.88, 17.395], [0.999, 8.363, 13.82], [1.376, 4.244, 16.535], [-0.064, 0.941, 16.694], [4.758, 4.135, 13.826], [6.851, 7.935, 16.927], [8.686, 10.411, 18.324]]}, "run_times": ["melt and quench of 2 cells with the learned potential PET-MAD, 64 runs (169 atoms): 3,320 to 8,867 s each on 4 vCPUs (AMD EPYC).", "r²SCAN relaxation, 127 runs (169 atoms): 142 to 1,340 s each on 16 vCPUs (AMD EPYC, Intel Xeon).", "HSE06 single point, 4 runs (169 atoms): 420 to 1,516 s each on 16 vCPUs (AMD EPYC, Intel Xeon)."]}